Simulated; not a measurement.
{"step": "N2H4* → NH2NH* + H*", "covered_by": "CH3*, 6 in the cell, or 5.9 a nm²", "face": "Ru(0001)", "about": "Part of a network of reactions for the thermal atomic layer deposition of Ru on itself. The slab was cut from the crystal at rev-vdW-DF2's lattice (a = 2.711, c = 4.276 Å), and is 6.4 Å thick, with its lowest 50% of atoms held. In rev-vdW-DF2's tests of this slab with Cl, CO and an adatom, a finer k-mesh than the energies' moved an energy of adsorption by up to 0.01 eV (0.5%), a wider cell (where the site was the same) by 0.01 eV (0.6%), and more held layers by 0.07 eV (3.3%), where the percentages are of those energies' mean size.", "method": "Plane-wave PAW DFT in our DFT code. rev-vdW-DF2 made the structures and vibrations, from starts that learned potentials proposed, and r²SCAN+rVV10, optB88-vdW and RPBE are single points on those structures. optB88-vdW is close kin to rev-vdW-DF2, so their agreement shows little. RPBE has no dispersion, so it binds large fragments too weakly, to the slab and to each other. A star marks what is adsorbed. Energies are electronic, with no zero-point energy unless they say so. PET-MAD ran with D3 dispersion. The slab is Ru64, with its lowest 32 atoms held, in a cell of 1.02 nm² by 22.5 Å, with a dipole correction. Its k-mesh is 2×2 shifted for structures and 3×3 shifted for energies, which are extrapolated from a Gaussian smearing of 0.2 eV. Each energy had a search for lower electronic states. rev-vdW-DF2's also tested for a magnet, and the other methods have spin only where it found one. In a bond or a structure the slab's atoms are marked (s) and the layer's (l), and z is from the slab's highest atom under the layer alone. Atoms count as bonded within 1.22 times the sum of their covalent radii plus 0.1 Å, and hollows of different stacking aren't told apart. Wavenumbers are with the slab held still, so by the reduced mass the stretch of a bond to one of its atoms is too low, by up to about half where that atom is much the lighter. The layer is held still too, so the stretch of a heavy atom's bond to one of its light atoms can be several times too low. The layer's copies are spectators, and whatever the equation names is added to them. Every structure has that same count, which stay whole on the slab but are arranged anew, and its energy is taken against the layer alone, as its own search arranged it, which needn't be the lowest way. What is added can squeeze the spectators into the rest of a small cell, which can cost more than on a wide face at this coverage. Only a metal atom that is added, bare or in a complex, may bond to spectators, and not if one of its ligands is their like. Any other bond to one counts as another species, and so as another step. Whether such a layer would form, or last at a process's temperature, isn't tested here. Each reactant and product is at its lowest found, in a cell of its own with the whole layer.", "the_layer_alone_in_rev-vdW-DF2": {"copies_by_their_bonds": {"C to 3 Ru": 4, "C to 2 Ru": 2}}, "search": "The learned potential PET-MAD began 18 scans and 40 guesses with the bonds half made, tried tops in 64 further arrangements of the spectators, and refined the lowest. DFT tried 3 of its lowest paths, and a lower one may exist. Moves between sites, of the spectators too, are taken to be faster than the step.", "known_errors": ["Against 15 barriers of small molecules on Ru, Rh, Ir and NiAl, derived from measurements (three are those of functionals that match molecular beams, one of them RPBE), the mean absolute error was 0.41 eV (46% of the mean size) in rev-vdW-DF2, 0.50 (55%) in r²SCAN+rVV10, 0.35 (39%) in optB88-vdW and 0.16 (18%) in RPBE. On average rev-vdW-DF2 put the 7 from the gas 0.56 eV (77%) too low, the 5 splittings on the surface 0.29 eV (31%) too low and the 3 recombinations 0.28 eV (22%) too high. In rev-vdW-DF2, 29 differences between them of over 0.2 eV (0.87 on average) were 58% off, and 86% had the right sign. So rev-vdW-DF2 missed our pass mark (0.2 eV and 25%, with differences under 50% off and 85% right in sign). RPBE met it. Trends between faces are barely tested. No measured case had a halogen, a precursor or a large ligand, or was on Mo or a silicide.", "That check is of clean faces. Among spectators only two values were checked, water's binding among O on Ru and CO's barrier to burning among O on Rh (with 0.44 of a layer, against the measured 0.5), and the mean absolute error was 0.18 eV (20% of the mean size) in rev-vdW-DF2, 0.33 (37%) in r²SCAN+rVV10, 0.18 (21%) in optB88-vdW and 0.27 (30%) in RPBE. These are too few for a pass.", "A lower arrangement may exist. A fragment that is no step's reactant has seldom had such a start.", "Of 161 random states and tops on covered faces, a search twice as long from another seed found one lower by over 0.1 eV for 29 (18%), by 1.12 eV at most, and only a higher one for 25. It found one for 1 of the 2 that had none.", "In 14 random cases with no spin in the narrower cells, VASP's r²SCAN+rVV10 gave the saddles' heights over their two ends within 0.008 eV of this program's on average (1.0% of their mean size), and 0.04 eV at worst."], "outcome": "The top is a saddle that was converged on DFT's forces, with a negative curvature along its mode. DFT relaxations from its two sides gave the structures before and after it. Those could stop at 0.05 eV/Å, so either may be a shelf and no true minimum.", "top_above_the_reactants_eV": {"covered": {"rev-vdW-DF2": 0.79, "r²SCAN+rVV10": 0.84, "optB88-vdW": 0.84, "RPBE": 0.83, "range": "0.05 eV, 6% of their mean size (0.05 eV without RPBE)"}, "clean": {"rev-vdW-DF2": 0.86, "r²SCAN+rVV10": 0.93, "optB88-vdW": 0.9, "RPBE": 0.92}}, "top_above_the_free_molecule_eV": {"covered": {"rev-vdW-DF2": -0.47, "r²SCAN+rVV10": -0.56, "optB88-vdW": -0.51, "RPBE": 0.54, "range": "1.10 eV, 212% of their mean size (0.09 eV without RPBE)", "signs": "differ, but only by RPBE's"}, "clean": {"rev-vdW-DF2": -0.87, "r²SCAN+rVV10": -0.98, "optB88-vdW": -0.78, "RPBE": 0.13}}, "top_above_the_products_eV": {"covered": {"rev-vdW-DF2": 1.37, "r²SCAN+rVV10": 1.39, "optB88-vdW": 1.48, "RPBE": 1.41, "range": "0.11 eV, 8% of their mean size (0.11 eV without RPBE)"}, "clean": {"rev-vdW-DF2": 1.6, "r²SCAN+rVV10": 1.74, "optB88-vdW": 1.58, "RPBE": 1.53}}, "reaction_energy_eV": {"covered": {"rev-vdW-DF2": -0.58, "r²SCAN+rVV10": -0.55, "optB88-vdW": -0.64, "RPBE": -0.58, "range": "0.09 eV, 15% of their mean size (0.09 eV without RPBE)", "signs": "agree"}, "clean": {"rev-vdW-DF2": -0.74, "r²SCAN+rVV10": -0.81, "optB88-vdW": -0.68, "RPBE": -0.61}}, "rise_of_the_top_from_the_clean_face_eV": {"rev-vdW-DF2": 0.4, "r²SCAN+rVV10": 0.43, "optB88-vdW": 0.26, "RPBE": 0.41, "range": "0.17 eV, 45% of their mean size (0.17 eV without RPBE)", "signs": "agree"}, "rates": {"about": "By transition-state theory, at kT/h over the highest in free energy of the top and the two sides, with no tunnelling, diffusion or count of equivalent paths. Where two fragments meet, a constant is per site, and is to be multiplied by both coverages. The adsorbate's atoms vibrate harmonically on a rigid slab, with imaginary modes and those under 50 cm⁻¹ raised to that, which understates the entropy of what is loosely bound. They leave out the layer's own vibrations and the entropy of its arrangements.", "°C": [200, 300, 400], "forward": {"rev-vdW-DF2_zero_point_change_to_the_top_eV": -0.25, "rev-vdW-DF2_prefactor_over_the_top_at_300_°C_per_s": "1.1e+13", "log10_rate_constant_per_s": {"rev-vdW-DF2": [7.3, 8.4, 9.1], "r²SCAN+rVV10": [6.7, 7.9, 8.7], "optB88-vdW": [6.7, 7.9, 8.7], "RPBE": [6.9, 8.0, 8.9], "range": [0.6, 0.5, 0.4], "range_without_RPBE": [0.6, 0.5, 0.4]}}, "backward": {"rev-vdW-DF2_zero_point_change_to_the_top_eV": -0.09, "rev-vdW-DF2_prefactor_over_the_top_at_300_°C_per_s": "2.7e+13", "log10_rate_constant_per_s": {"rev-vdW-DF2": [-0.3, 2.2, 3.9], "r²SCAN+rVV10": [-0.5, 2.0, 3.8], "optB88-vdW": [-1.5, 1.2, 3.1], "RPBE": [-0.7, 1.9, 3.7], "range": [1.2, 1.0, 0.8], "range_without_RPBE": [1.2, 1.0, 0.8]}}, "from_the_gas": {"about": "Of an ideal gas that is trapped at every collision, and then either leaves or takes this step, on 15 sites a nm². It assumes a free way to where the path begins, which may be a ready hole in the layer, so the real chance may be orders of magnitude lower.", "collisions_per_site_and_s_at_10_Pa": [14000.0, 13000.0, 12000.0], "log10_chance_per_collision_if_the_way_in_is_free": {"rev-vdW-DF2": [0.0, 0.0, -0.1], "r²SCAN+rVV10": [0.0, 0.0, 0.0], "optB88-vdW": [0.0, 0.0, -0.1], "RPBE": [-8.5, -7.7, -7.1], "range": [8.5, 7.7, 7.1], "range_without_RPBE": [0.0, 0.0, 0.1]}}}, "in_rev-vdW-DF2": {"apart": {"N2H4*": "N to 1 Ru (×2)", "H*": "H to 3 Ru", "NH2NH*": "N to 2 Ru; N to 1 Ru"}, "along_the_path": {"before": {"eV_against_the_top_on_the_structures_mesh": -0.79, "parting_N1–H2_Å": 1.03, "bonded": "N to 1 Ru (×2)"}, "top": {"eV_against_the_top_on_the_structures_mesh": 0.0, "parting_N1–H2_Å": 1.46, "bonded": "N to 1 Ru (×2); H to 2 Ru"}, "after": {"eV_against_the_top_on_the_structures_mesh": -0.55, "parting_N1–H2_Å": 2.27, "bonded": "N to 1 Ru (×2); H to 3 Ru"}}, "at_the_top": {"bonds_to_the_slab_Å": {"N1–Ru(s)": [2.13], "H2–Ru(s)": [1.92, 2.0], "N4–Ru(s)": [2.2]}, "own_bonds_Å": {"N1–H3": 1.03, "N1–N4": 1.44, "N4–H5": 1.03, "N4–H6": 1.03}, "bader_charge_e": -0.19, "bader_charges_e": {"N1": -0.69, "H2": 0.08, "H3": 0.35, "N4": -0.68, "H5": 0.38, "H6": 0.38}, "work_function_eV": {"the_layer_alone": 3.84, "with_it": 3.62}, "wavenumbers_cm-1": "1242i 175 205 252 314 361 482 546 584 906 1051 1057 1181 1286 1569 3270 3328 3351", "to_the_nearest_spectators_Å": ["H6–H(l) 2.02", "H2–H(l) 2.22", "H5–H(l) 2.28"], "structure_Å": "N1 0.00 0.00 2.01; H2 0.83 -0.93 1.23; H3 -0.61 -0.23 2.80; N4 0.56 1.32 2.08; H5 -0.11 1.99 2.50; H6 1.43 1.34 2.63; Ru(s) -0.49 -0.35 -0.03; Ru(s) 2.30 -0.43 -0.03; Ru(s) 0.87 1.93 -0.01; H(l) 3.44 1.22 2.65; H(l) 2.81 -0.70 2.21; H(l) -2.34 1.71 2.11"}}, "doubts": ["The barrier to getting through the layer from the gas has no estimate here, and may be what limits this step."], "run_times": ["a search for a fragment's layers with the learned potential PET-MAD (120 atoms): 2,572 s on 16 vCPUs (AMD EPYC).", "anneals by molecular dynamics, and relaxations with a learned potential, and not DFT (88 atoms): 100 s on one shared H100.", "relaxations with a learned potential, and not DFT (88 atoms): 2 s on one shared H100.", "rev-vdW-DF2 relaxation of a slab in our DFT code, 4 runs (88 atoms): 51 to 123 s each on 16 vCPUs (AMD EPYC).", "rev-vdW-DF2 single point on a slab in our DFT code, with a search for lower electronic states, 3 runs (88 to 94 atoms): 33 to 394 s each on 16 vCPUs (AMD EPYC, Intel Xeon).", "a search for a fragment's poses with the learned potential PET-MAD (70 atoms): 143 s on 16 vCPUs (AMD EPYC).", "a search for a step's saddles with the learned potential PET-MAD, 2 runs (70 to 94 atoms): 993 to 1,416 s each on 16 vCPUs (AMD EPYC).", "a search for a fragment's poses among spectators with the learned potential PET-MAD (94 atoms): 362 s on 16 vCPUs (AMD EPYC).", "rev-vdW-DF2 search for a saddle and its ends in our DFT code, with the learned potential PET-MAD choosing the steps (94 atoms): 912 s on 16 vCPUs (Intel Xeon).", "r²SCAN+rVV10 single point on a slab in our DFT code, with a search for lower electronic states, 2 runs (88 to 94 atoms): 124 to 312 s each on 16 vCPUs (AMD EPYC, Intel Xeon).", "optB88-vdW single point on a slab in our DFT code, with a search for lower electronic states, 2 runs (88 to 94 atoms): 43 to 70 s each on 16 vCPUs (AMD EPYC).", "RPBE single point on a slab in our DFT code, with a search for lower electronic states, 2 runs (88 to 94 atoms): 45 to 59 s each on 16 vCPUs (AMD EPYC, Intel Xeon).", "rev-vdW-DF2 force constants of an adsorbate by finite differences in our DFT code (94 atoms): 632 s on 16 vCPUs (Intel Xeon)."]}